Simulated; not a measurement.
{"formula": "SrSc5Al3", "space_group": "P6_3/mcm", "property": "magnetic moments under pressure", "method": {"name": "r²SCAN, from cells of slightly less and more volume with the shape and atoms relaxed, at 0 K", "program": "dft", "known_error": "In our tests of r²SCAN on three strongly magnetic metals, the net moment's fall with pressure was within 12% of the measured one in two of them, but three times too small in YFe₂, and in 29 crystals whose d ln m/d ln V was 1 or more, another meta-GGA found no magnetic order in half, and typically differed by a factor of two in the rest."}, "caution": "The crystal's structure or ground state is in some doubt; see the notes after the results.", "structure": {"cell": {"a": 8.689, "c": 6.354}, "sites": [["Sc", "4d", "1/3", "2/3", 0], ["Sc", "6g", 0.3381, 0, 0.25], ["Sr", "2b", 0, 0, 0], ["Al", "6g", 0.6567, 0, 0.25]], "relaxed_in": "r²SCAN", "starting_structure": "a guess, made by putting other elements into a known structure and scaling its cell"}, "values": {"log_moment_slope_with_log_volume": 0.95, "hydrostatic_bulk_modulus_GPa": 58.7}, "ground_state": {"method": "r²SCAN", "program": "dft", "energy_above_hull_meV_per_atom": 148, "magnetic_order": "ferromagnetic", "kind_of_order_is_decided_in_this_method": false}, "notes_on_the_results": {"notes": ["With 2% less and more volume (steps of 0.02 in ln V), and the shape and atoms relaxed, in the same magnetic order, the pressure changes by +1.22 and −1.13 GPa, which is a bulk modulus of 58.7 GPa. Each 1% of volume changes a by 0.29% and c by 0.43%.", "The integral of the spin density's size, which is 0.19 μB per atom, changes by −1.89% when squeezed and by +1.90% when stretched, so d ln m/d ln V is 0.95. The net moment changes by −0.018 and +0.017 μB per formula unit.", "The remaining notes are on the crystal's structure and ground state.", "The magnetic order is undecided, since the lowest states are too close to rank with confidence. DFT often gives a metal weak moments that the real one lacks, so this one's may not be real."]}, "run_times": {"this_property": ["r²SCAN relaxation in a fixed cell, 5 runs (18 atoms, 288 k-points, spin-polarised): from 21 s (1 step) to 40 s (3 steps) on 16 vCPUs (AMD EPYC), summing to 2.6 min."]}}